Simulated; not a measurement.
{"formula": "C6H10Br2HgN2S4", "space_group": "P-1", "property": "relaxed structure and formation energy", "method": {"name": "r²SCAN+rVV10", "program": "dft", "known_error": "On molecular and organic crystals with hydrogen in our tests, none with a Hubbard U, it put 14 formation energies 0.1 eV per atom below their measured enthalpies, and made volumes 5% too small, on average."}, "notes": ["The values with spin–orbit coupling rest on a further run, with no atom moved. All the others leave it out.", "The hull is built from a list of measured and predicted phases of these elements, in the same method. Most of those were relaxed by a learned potential and then loosely by DFT, which in a few left the potential's cell as it was.", "The formation energy leaves out zero-point energy, which matters with so much hydrogen, and in our tests those of compounds rich in N–H bonds lay 0.06 to 0.19 eV per atom below their measured enthalpies.", "The cohesive energy is relative to free atoms, and not to free molecules.", "An organic compound can lie far above the hull and still keep, since its bonds change only over high barriers.", "The groups are judged by their atoms' distances, and leave out bonds to metals.", "A label such as N1 counts that element's sites, in the structure's order.", "Our list of phases has no other structure of this formula, so none was compared.", "In a crystal of molecules, the gap in r²SCAN+rVV10 was typically 35 to 45% narrower than by G₀W₀ in our tests."], "structure": {"cell": {"a": 7.503, "b": 8.88, "c": 10.918, "alpha": 82.99, "beta": 73.4, "gamma": 80.26}, "sites": [["N", "2i", 0.1212, 0.0762, 0.0793], ["N", "2i", 0.3171, 0.4287, 0.4904], ["H", "2i", 0.0757, 0.0953, 0.2754], ["H", "2i", 0.0603, 0.3663, 0.2529], ["H", "2i", 0.0693, 0.6114, 0.8634], ["H", "2i", 0.0432, 0.3828, 0.584], ["H", "2i", 0.1299, 0.8633, 0.78], ["H", "2i", 0.1182, 0.9619, 0.0739], ["H", "2i", 0.1285, 0.1131, 0.5935], ["H", "2i", 0.1945, 0.3688, 0.6848], ["H", "2i", 0.3145, 0.5441, 0.4926], ["H", "2i", 0.3532, 0.1226, 0.6161], ["Hg", "2i", 0.4109, 0.7185, 0.2337], ["C", "2i", 0.0186, 0.1498, 0.1965], ["C", "2i", 0.0444, 0.319, 0.1699], ["C", "2i", 0.1873, 0.3456, 0.5907], ["C", "2i", 0.2476, 0.1766, 0.5677], ["C", "2i", 0.252, 0.1477, 0.9976], ["C", "2i", 0.3999, 0.3598, 0.3839], ["S", "2i", 0.2601, 0.3266, 0.0398], ["S", "2i", 0.3557, 0.1725, 0.3955], ["S", "2i", 0.3978, 0.0688, 0.8641], ["S", "2i", 0.4623, 0.5659, 0.7538], ["Br", "2i", 0.1503, 0.7019, 0.1124], ["Br", "2i", 0.2244, 0.8088, 0.4687]], "relaxed_in": "r²SCAN+rVV10", "before_relaxation": {"source": "a measured one from the Crystallography Open Database", "space_group": "P-1", "cell": {"a": 7.623, "b": 8.951, "c": 10.914, "alpha": 82.76, "beta": 73.33, "gamma": 80.54}, "sites": [["N", "2i", 0.1286, 0.0813, 0.0813], ["N", "2i", 0.3143, 0.4261, 0.4864], ["H", "2i", 0.0535, 0.1112, 0.2671], ["H", "2i", 0.0558, 0.36, 0.2446], ["H", "2i", 0.062, 0.6156, 0.8555], ["H", "2i", 0.0632, 0.3697, 0.5826], ["H", "2i", 0.112, 0.8541, 0.7959], ["H", "2i", 0.1151, 0.9907, 0.0709], ["H", "2i", 0.1439, 0.1199, 0.5829], ["H", "2i", 0.1983, 0.3556, 0.6702], ["H", "2i", 0.3296, 0.5164, 0.4965], ["H", "2i", 0.3344, 0.1275, 0.61], ["Hg", "2i", 0.4053, 0.7161, 0.2313], ["C", "2i", 0.0169, 0.1563, 0.1911], ["C", "2i", 0.0429, 0.3236, 0.168], ["C", "2i", 0.1899, 0.3391, 0.586], ["C", "2i", 0.25, 0.1748, 0.5603], ["C", "2i", 0.2541, 0.1554, 0.9957], ["C", "2i", 0.4016, 0.3606, 0.3808], ["S", "2i", 0.2522, 0.3347, 0.0375], ["S", "2i", 0.3636, 0.1733, 0.3905], ["S", "2i", 0.3998, 0.078, 0.8647], ["S", "2i", 0.4611, 0.5612, 0.7551], ["Br", "2i", 0.1492, 0.7082, 0.114], ["Br", "2i", 0.2307, 0.8048, 0.4637]]}}, "values": {"formation_energy_eV_per_atom": -0.157, "energy_above_hull_meV_per_atom": 176, "cohesive_energy_eV_per_atom": 3.97, "band_gap_eV": 3.17, "gap_is_direct": false, "least_direct_gap_eV": 3.19, "density_g_per_cm3": 2.9, "volume_Å3_per_atom": 13.7, "magnetic_order": "none", "formation_energy_with_spin_orbit_eV_per_atom": -0.158, "band_gap_with_spin_orbit_eV": 3.16, "least_direct_gap_with_spin_orbit_eV": 3.17, "covalent_groups_of_non_metals_per_formula_unit": {"C3H5NS2": 2}, "dimensions_of_bonding": 0, "is_polar": false, "nearest_neighbours_Å": {"N–H": 1.03, "H–C": 1.09, "N–C": 1.32, "C–S": 1.69, "H–Br": 2.28, "Hg–S": 2.51}, "neighbours": {"N1 and N2": "1 H at 1.03 Å and 2 C at 1.32 to 1.46 Å (C–N–C 117°)", "H1, H2, H3, H4, H5, H7, H8 and H10": "1 C at 1.09 to 1.10 Å", "H6 and H9": "1 N at 1.03 Å, facing 1 Br at 2.28 to 2.34 Å (N–H···Br 161 to 163°)", "Hg": "2 S at 2.51 and 2.55 Å and 2 Br at 2.69 Å [HgS₂Br₂ tetrahedron, angles 97 to 126°]", "C1 and C3": "2 H at 1.09 to 1.10 Å (109° apart), 1 N at 1.46 Å and 1 C at 1.52 to 1.53 Å (N–C–C 106 to 107°)", "C2 and C4": "2 H at 1.09 Å (110 to 111° apart), 1 C at 1.52 to 1.53 Å and 1 S at 1.82 to 1.83 Å (C–C–S 105 to 106°)", "C5 and C6": "1 N at 1.32 Å and 2 S at 1.69 to 1.73 Å", "S1 and S2": "2 C at 1.72 to 1.83 Å (92° apart)", "S3 and S4": "1 C at 1.69 to 1.70 Å and 1 Hg at 2.51 to 2.55 Å (C–S–Hg 101 to 105°)", "Br1 and Br2": "1 H at 2.28 to 2.34 Å (bonded to another atom) and 1 Hg at 2.69 Å"}, "lowest_mixture_of_other_formulas": [{"formula": "NH4Br", "space_group": "P-43m", "share_of_atoms": 0.48, "formation_energy_eV_per_atom": -0.6, "structure_is_from": "the Materials Project"}, {"formula": "C", "share_of_atoms": 0.22}, {"formula": "S", "share_of_atoms": 0.12}, {"formula": "CH4", "space_group": "I-43m", "share_of_atoms": 0.1, "formation_energy_eV_per_atom": -0.258, "structure_is_from": "the Materials Project"}, {"formula": "HgS", "space_group": "P3_221", "share_of_atoms": 0.08, "formation_energy_eV_per_atom": -0.242, "structure_is_from": "the Materials Project"}], "energy_above_that_mixture_meV_per_atom": 176}, "measured": ["Measured at an unlisted temperature: a = 7.623 Å, b = 8.951 Å, c = 10.914 Å, α = 82.76°, β = 73.33° and γ = 80.54° (Crystal Structure Report Archive 96, 1997; COD 1519188). The relaxed volume is 2.3% smaller. In the measured cell, the relaxed fractional coordinates put every atom but H within 0.10 Å of its measured place, and every H within 0.26 Å. A measured place of H is often rough, above all where it was found with X-rays, which hardly see H and put it too near the atom that it is bonded to.", "Measured: volume 14.02 Å³/atom (293 K, diffraction)."], "notes_on_the_results": {"notes": ["DFT reaches this structure both by itself and after a learned potential has taken the relaxation's first steps. No distortion of lower symmetry was looked for, except any that an order of spins or orbitals brings, so the crystal may be unstable against one.", "The strongest bonds, judged by their lengths, form separate HgC₆N₂H₁₀S₄Br₂ groups, and the shortest contact between those is H–Br at 2.28 Å. Between atoms other than H it is N–Br at 3.28 Å.", "The formation energy is relative to N₂ molecules, H₂ molecules, solid Hg, graphite, orthorhombic S₈ and solid Br₂.", "The relaxed crystal is itself among the listed phases, and the Materials Project or the COD lists a sample in its space group.", "No moments survive from a start with parallel spins.", "The band gap is indirect, from a point near k = (0.22, 0.33, 0.5) to a point near k = (−0.06, 0.12, 0.32). At their nearest, the two edges' k-points lie 0.26 Å⁻¹ apart. The least direct gap lies at a point near k = (−0.01, 0.08, 0.32). Here k is in the reciprocal axes of the conventional cell."]}, "run_times": {"relaxation_and_ground_state": ["The learned potential PET-MAD, first guess at the structure, which DFT may not use (50 atoms): 39 s on 4 vCPUs (AMD EPYC).", "r²SCAN+rVV10 single point, 3 runs (50 atoms): from 8 s (12 k-points) to 86 s (18 k-points, spin-polarised) on 16 vCPUs (AMD EPYC), summing to 2.1 min.", "r²SCAN+rVV10 relaxation, 3 runs (50 atoms): from 39 s (60 k-points, 2 steps) to 3.0 min (18 k-points, 17 steps) on 16 vCPUs (AMD EPYC), summing to 6.5 min.", "r²SCAN+rVV10 single point with band energies, 3 runs (50 atoms, 18 k-points): from 14 s (bands at 15 k-points) to 28 s (bands at 78 k-points) on 16 vCPUs (AMD EPYC), summing to 61 s.", "r²SCAN+rVV10+SOC single point with band energies (50 atoms, 12 k-points, bands at 13 k-points): 1.9 min on 16 vCPUs (AMD EPYC).", "Together these used 3.1 vCPU-hours."]}}